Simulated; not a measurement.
{"formula": "NaCrSi2O6", "space_group": "C2/c", "property": "the elastic constants, and the bulk, shear and Young's moduli", "method": {"name": "small strains, starting from the crystal as relaxed in LAK", "program": "VASP 6.6.1", "run_in": "LAK", "as_run": ["VASP strained the relaxed crystal, in LAK."], "in_general": "The cell is strained slightly along each independent direction, its atoms are relaxed, and the elastic constants are read from the stresses, in the ground state's own method and magnetic order. The moduli are Hill's means for a dense polycrystal at 0 K. They say how a perfect crystal gives at first, and nothing of when it yields or breaks. Our DFT code, VASP or ABINIT gives the forces and stresses, and our own scripts fit the constants to them. Outside our DFT code they also relax the atoms, and they correct VASP's stress for its cutoff."}, "notes": ["VASP strained the relaxed crystal, in LAK."], "structure": {"cell": {"a": 9.625, "b": 8.737, "c": 5.296, "beta": 107.89}, "sites": [["Na", "4e", 0, 0.2021, 0.25], ["Cr", "4e", 0, 0.5934, 0.25], ["Si", "8f", 0.2066, 0.0908, 0.7606], ["O", "8f", 0.1151, 0.4201, 0.1394], ["O", "8f", 0.1388, 0.2576, 0.6925], ["O", "8f", 0.1463, 0.0081, 0.9838]], "relaxed_in": "LAK", "starting_structure": "a measured one from the Crystallography Open Database"}, "values": {"bulk_modulus_in_GPa": 137, "shear_modulus_in_GPa": 82, "Young's_modulus_in_GPa": 205}, "notes_on_the_results": {"notes": ["Elastic constants in GPa (atoms relaxed under strains of about 1%, x along a and y in the plane of a and b): C₁₁ = 237, C₁₂ = 97.2, C₁₃ = 61.5, C₂₂ = 227, C₂₃ = 76.4, C₃₃ = 315, C₄₄ = 77.2, C₅₅ = 60.2, C₆₆ = 105, C₁₅ = 17.8, C₂₅ = 10.3, C₃₅ = 11.4, C₄₆ = 0.4.", "A polycrystal, by Hill's mean: bulk modulus 137 GPa, shear modulus 81.8 GPa, Young's modulus 205 GPa, Poisson's ratio 0.25."]}, "run_times": {"this_calculation": ["The learned potential PET-OMat, finite-difference Hessian to precondition DFT's relaxation, 9 runs (20 atoms): 10 to 14 s each on 4 vCPUs (AMD EPYC), summing to 1.8 min.", "VASP, LAK relaxation in a fixed cell for the elastic constants, 5 runs (20 atoms, 90 k-points, spin-polarised): from 18 min (3 steps) to 39 min (7 steps) on 16 vCPUs, summing to 2.4 h.", "VASP, LAK relaxation in a fixed cell for the elastic constants, 4 runs (20 atoms, 90 k-points, spin-polarised): from 15 min (4 steps) to 39 min (11 steps) on 32 vCPUs, summing to 1.8 h.", "Together these used 96 vCPU-hours."]}}